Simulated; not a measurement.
{"formula": "AgRhO2", "space_group": "P6_3/mmc", "property": "refractive index and optical absorption", "method": {"name": "r²SCAN by independent particles, moved to HSE06's gap, without excitons, local fields, phonons or spin–orbit coupling", "program": "dft"}, "notes": ["The onsets share the error of HSE06's gap. In our tests on 13 compounds of Ru, Rh or Os without moments, to which it gave under 2.3 eV, HSE06's gap was always wider than the measured one, by 0.35 eV on average.", "Coordinates of k are in the reciprocal axes of the conventional cell.", "The remaining notes are on the crystal's structure and ground state.", "r²SCAN puts Cu's and Ag's filled d levels too high, so such a compound's gap is typically 0.8 to 1.5 eV too narrow, and can close."], "caution": "Some of these results are doubtful; see the notes after them.", "values": {"refractive_index_at_long_wavelengths": 2.82, "electronic_permittivity": 7.93, "refractive_index_at_589_nm": 3.16, "refractive_index_at_589_nm_by_polarisation": {"across c": 3.09, "along c": 3.3}, "birefringence_at_long_wavelengths": 0.001, "birefringence_at_589_nm": 0.201, "abbe_number": null, "onset_of_direct_absorption_at_1_per_μm_eV": 2.46, "onset_above_band_gap_eV": 0.31, "onset_of_direct_absorption_at_10_per_μm_eV": 2.66, "direct_absorption_at_589_nm_per_μm": 0, "efficiency_of_an_ideal_solar_cell_0.5_μm_thick_by_direct_absorption_percent": 11.4}, "structure": {"cell": {"a": 3.075, "c": 12.457}, "sites": [["Ag", "2c", "1/3", "2/3", 0.25], ["Rh", "2a", 0, 0, 0], ["O", "4f", "1/3", "2/3", 0.0811]], "relaxed_in": "r²SCAN", "starting_structure": "a calculated one from the Alexandria database"}, "ground_state": {"method": "r²SCAN", "program": "dft", "energy_above_hull_meV_per_atom": 0, "magnetic_order": "none"}, "notes_on_the_results": {"notes": ["The shift to HSE06's gap, of 1.34 eV, is probably set by d or f levels. It would then be false for the other transitions, and this spectrum far from the real one.", "Every transition is moved up by 1.34 eV, which makes the least direct gap 2.46 eV, as in HSE06. The band gap in HSE06 is 2.15 eV, and without phonons nothing is absorbed between the two.", "The transition across r²SCAN's least direct gap, at a point near k = (0.29, 0, 0), is weak: its Kane energy 2|p|²/m is 0.41 eV, as a mean over polarisations (0.00 across c and 1.2 along c). The first transition at that point whose mean Kane energy is 1 eV or more lies 2.21 eV higher.", "Some polarisation reaches 1 per μm at 2.46 eV, and at 2.67 eV all of them do, a spread of 0.21 eV. By axis, it is first reached at 2.67 eV across c and 2.46 eV along c.", "Up to 9 eV, the mean ε₂, smoothed by 0.1 eV, has peaks of 11 at 3.6 eV, 9.6 at 5.2 eV and 8.7 at 7.3 eV.", "The mean index rises by 0.5280 from 656 to 486 nm, for an Abbe number of 4.1, which doesn't count, since the crystal absorbs at or near those wavelengths.", "Sunlight (AM1.5G) offers 11.5 mA/cm² above the band gap of 2.15 eV, of which a film 500 nm thick on a mirror, with no reflection at its front, absorbs 6.7 by direct transitions. With only the radiative loss of a perfect absorber with that gap, a film's efficiency would be 11.4%. With so indirect a gap a real film also absorbs with a phonon's help, as silicon does, and could be far more efficient. That is as uncertain as the absorption near the edge.", "The shift exceeds the gap that it corrects, so the strength of the absorption near the edge is uncertain."], "on_the_method": {"known_error": "In our test on pyrite, in which so large a shift was set by d levels, this method put the edge of absorption over 1 eV too high."}}, "run_times": {"this_property": ["HSE06 single point with band energies (8 atoms, 243 k-points, bands at 7 k-points): 14 s on 16 vCPUs (AMD EPYC).", "r²SCAN single point with independent-particle optics (8 atoms, 432 k-points, 82 bands, k·p interpolation between the k-points): 44 s on 4 vCPUs (AMD EPYC).", "r²SCAN single point with independent-particle optics (8 atoms, 432 k-points, 1 k-point for the optics, 21 empty bands): 10 s on 4 vCPUs (AMD EPYC).", "Together these used 7.3 vCPU-minutes."]}}